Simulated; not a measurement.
{"material": "amorphous Al₆₄P₂₅B₁₁ oxide", "family": "silicate glasses and oxynitrides", "design": {"base": "Al", "second": "P", "second_percent": 25, "third": "B", "third_percent": 11, "fourth": null, "fourth_percent": 0, "nitrogen": 0}, "nominal_atomic_percent": {"Al": 23.27, "B": 4.0, "O": 63.64, "P": 9.09}, "method": "One cell of this glass, which learned potentials quenched from the melt and DFT then relaxed. One cell's values scatter about the glass's. Springs kept the hot anions from pairing. So fast a quench leaves more disorder than a real glass has, and the composition may really crystallise or unmix. VASP then calculated the cells in r²SCAN+rVV10 at one k-point, without spin. A learned potential proposes how the ions follow a strain or a field, and directions in which it slides are pinned. That can leave one cell's modulus a fifth too high. The moduli are Voigt's averages, an upper bound. Neighbours are counted within 1.32 times the cation's usual distance to its three nearest anions, and their means are over the cations. The mean bond length averages each kind of bond's median. The formation energy is from the elements' crystals and molecules, with no correction. The electrons' responses are plain r²SCAN's. The spectrum is of independent electrons on a finer mesh, with the empty bands raised by HSE06's shift. Tauc's line is fitted where α is 30,000 to 200,000 per cm, and no gap is given where it ends well below the cells' lowest transitions. The index is at 633 nm, from ε∞ in a finite field, with that spectrum's dispersion.", "check_against_measurements": {"summary": "Against measurements on dense films and bulk glasses of oxides and oxynitrides, this method's mean error, and its root-mean-square error in a change, were: density 1% low and 5% (45 cases); Young's modulus 18% low and 21% (29 cases); index 1% high and 3% (34 cases); dielectric constant κ 3% low and 37% (76 cases); Tauc gap 13% low and 23% (31 cases, and 1 with no value). Over amorphous materials of all sorts, they were 1% high and 2% for 50 bond lengths, and 1% high and 13% for 53 coordination numbers. No formation energy or thermal conductivity was compared.", "properties": {"density": {"bar": "met", "least_change_taken_as_resolved": "12%"}, "Young's modulus": {"bar": "missed, with an error in a change of 21% (23% among films), against a bar of 11% and 64% for predicting no change", "least_change_taken_as_resolved": "26%"}, "refractive index": {"bar": "missed, with an error in a change of 4.1% among films, against a bar of 3.5% and 19% for predicting no change", "least_change_taken_as_resolved": "7%"}, "dielectric constant κ": {"bar": "missed, with an error in a change of 37% (45% among films), against a bar of 15% and 90% for predicting no change", "least_change_taken_as_resolved": "57%"}, "Tauc gap": {"bar": "missed, with an error in a change of 23%, against a bar of 9% and 39% for predicting no change", "least_change_taken_as_resolved": "26%"}, "mean bond length": {"bar": "missed, with an error in a change of 2.7% among films, against a bar of 2% and 22% for predicting no change", "least_change_taken_as_resolved": "4%"}, "mean coordination number": {"bar": "missed, with an error in a change of 13% (15% among films), against a bar of 10% and 69% for predicting no change", "least_change_taken_as_resolved": "17%"}}}, "atoms_in_the_cell": {"Al": 23, "B": 4, "O": 63, "P": 9}, "density_g_per_cm3": 2.62, "youngs_modulus_gpa": 84.376, "mean_coordination": 4.083, "mean_bond_length_angstrom": 1.684, "formation_energy_ev_per_atom": -2.91, "static_dielectric_constant": 5.273, "refractive_index": 1.554, "tauc_gap_ev": 6.621, "bulk_modulus_gpa": 65.293, "shear_modulus_gpa": 32.841, "electronic_dielectric_constant": 2.386, "hse06_gap_between_levels_at_gamma_ev": 6.05, "failures": [], "structure_from_the_learned_potential": {"cubic_cell_side_angstrom": 10.718, "positions_angstrom": {"Al": [[5.995, 0.36, 6.78], [9.526, 3.918, 8.235], [6.608, 7.795, 6.338], [8.954, 7.04, 0.88], [0.056, 2.129, 6.11], [9.143, 1.411, 2.91], [0.22, 9.792, 7.206], [1.0, 6.18, 6.468], [4.817, 3.526, 10.68], [3.343, 8.951, 0.282], [7.931, 2.967, 5.66], [0.787, 1.573, 8.719], [10.432, 2.108, 0.478], [2.711, 8.247, 8.336], [0.146, 9.571, 10.051], [2.638, 6.793, 2.533], [4.838, 10.073, 4.683], [7.306, 1.856, 0.3], [4.928, 2.586, 5.767], [4.532, 6.63, 10.715], [6.96, 4.953, 9.967], [1.227, 5.499, 9.024], [8.084, 7.876, 9.318]], "B": [[1.08, 1.943, 3.287], [3.355, 2.327, 2.081], [5.313, 6.244, 2.663], [1.026, 8.869, 1.791]], "O": [[7.358, 9.47, 9.751], [3.911, 1.023, 2.079], [7.573, 10.613, 7.46], [1.265, 2.839, 7.215], [6.588, 3.449, 0.233], [2.507, 4.316, 8.693], [0.366, 0.678, 10.302], [5.747, 10.526, 3.263], [9.876, 5.786, 1.628], [9.381, 3.056, 6.663], [4.632, 0.88, 5.497], [2.282, 2.446, 2.89], [5.926, 9.408, 5.9], [7.416, 4.636, 5.428], [1.351, 9.745, 5.809], [1.559, 8.164, 2.745], [0.157, 1.445, 2.381], [8.537, 2.239, 4.237], [10.196, 6.381, 5.485], [1.521, 9.144, 0.537], [3.55, 10.531, 10.185], [1.228, 9.28, 8.62], [1.517, 5.427, 2.4], [7.976, 7.608, 5.191], [9.83, 8.55, 6.616], [9.689, 8.071, 10.326], [4.87, 0.316, 8.143], [2.516, 1.23, 8.536], [6.537, 2.123, 6.379], [9.522, 10.0, 8.783], [2.148, 4.844, 6.184], [10.46, 9.445, 1.908], [3.786, 3.106, 6.965], [6.366, 5.713, 3.451], [6.17, 0.726, 1.005], [0.019, 0.799, 7.255], [3.154, 7.194, 0.907], [5.624, 6.449, 1.367], [4.493, 2.123, 9.738], [1.788, 6.816, 8.017], [9.974, 8.504, 4.127], [1.898, 7.341, 5.353], [8.782, 1.902, 1.224], [10.657, 5.241, 7.879], [7.311, 7.501, 7.864], [8.393, 8.103, 2.19], [0.333, 3.632, 1.16], [5.094, 5.144, 9.906], [3.371, 9.183, 4.407], [7.936, 1.185, 9.532], [10.442, 2.873, 9.419], [0.972, 5.734, 10.691], [3.382, 8.737, 6.821], [4.601, 9.434, 1.442], [7.704, 6.517, 10.465], [7.976, 4.351, 8.765], [8.624, 10.428, 3.176], [5.092, 4.047, 4.811], [3.855, 3.355, 1.383], [4.138, 6.439, 3.293], [0.738, 1.972, 4.582], [3.971, 7.978, 9.553], [5.643, 6.38, 5.785]], "P": [[9.455, 7.693, 5.419], [9.281, 9.117, 2.872], [0.512, 5.117, 1.307], [6.105, 5.212, 4.907], [8.059, 10.527, 8.887], [3.859, 0.863, 9.14], [5.134, 0.066, 1.895], [2.473, 8.735, 5.566], [2.481, 3.799, 7.239]]}}, "structure_relaxed_by_dft": {"cubic_cell_side_angstrom": 10.733, "positions_angstrom": {"Al": [[6.008, 0.369, 6.787], [9.542, 3.916, 8.243], [6.621, 7.811, 6.342], [8.951, 7.054, 0.882], [0.062, 2.125, 6.12], [9.154, 1.419, 2.909], [0.209, 9.803, 7.225], [1.006, 6.188, 6.468], [4.822, 3.531, 10.697], [3.347, 8.964, 0.284], [7.947, 2.971, 5.666], [0.787, 1.57, 8.734], [10.449, 2.11, 0.481], [2.702, 8.255, 8.359], [0.135, 9.582, 10.067], [2.64, 6.805, 2.548], [4.847, 10.091, 4.695], [7.312, 1.85, 0.303], [4.945, 2.595, 5.785], [4.537, 6.639, 10.731], [6.967, 4.953, 9.985], [1.225, 5.503, 9.028], [8.079, 7.881, 9.334]], "B": [[1.078, 1.939, 3.289], [3.366, 2.333, 2.091], [5.318, 6.25, 2.669], [1.034, 8.885, 1.791]], "O": [[7.364, 9.481, 9.751], [3.937, 1.032, 2.09], [7.583, 10.639, 7.47], [1.274, 2.834, 7.215], [6.593, 3.445, 0.23], [2.507, 4.32, 8.692], [0.351, 0.672, 10.313], [5.751, 10.529, 3.269], [9.9, 5.814, 1.62], [9.395, 3.048, 6.674], [4.654, 0.892, 5.495], [2.285, 2.433, 2.895], [5.933, 9.423, 5.913], [7.438, 4.644, 5.434], [1.352, 9.74, 5.833], [1.573, 8.186, 2.75], [0.155, 1.449, 2.371], [8.529, 2.242, 4.233], [10.218, 6.411, 5.495], [1.526, 9.163, 0.533], [3.571, 10.527, 10.176], [1.22, 9.284, 8.633], [1.518, 5.442, 2.392], [7.988, 7.622, 5.197], [9.829, 8.588, 6.604], [9.685, 8.09, 10.342], [4.867, 0.351, 8.138], [2.515, 1.244, 8.574], [6.554, 2.137, 6.4], [9.532, 10.018, 8.789], [2.15, 4.846, 6.189], [10.47, 9.444, 1.9], [3.783, 3.106, 6.964], [6.378, 5.715, 3.46], [6.184, 0.718, 1.017], [0.029, 0.797, 7.266], [3.167, 7.21, 0.923], [5.629, 6.456, 1.37], [4.492, 2.115, 9.775], [1.782, 6.824, 8.024], [9.979, 8.508, 4.117], [1.915, 7.347, 5.36], [8.792, 1.902, 1.221], [10.672, 5.237, 7.88], [7.323, 7.517, 7.868], [8.395, 8.127, 2.187], [0.314, 3.646, 1.165], [5.104, 5.151, 9.924], [3.377, 9.202, 4.432], [7.939, 1.172, 9.551], [10.464, 2.876, 9.429], [0.984, 5.723, 10.698], [3.383, 8.741, 6.845], [4.6, 9.46, 1.438], [7.708, 6.521, 10.478], [8.004, 4.354, 8.797], [8.658, 10.447, 3.185], [5.113, 4.057, 4.833], [3.863, 3.363, 1.389], [4.141, 6.443, 3.307], [0.72, 1.959, 4.584], [3.963, 7.974, 9.569], [5.669, 6.389, 5.79]], "P": [[9.467, 7.715, 5.419], [9.294, 9.133, 2.866], [0.511, 5.128, 1.304], [6.127, 5.219, 4.916], [8.07, 10.539, 8.893], [3.863, 0.866, 9.154], [5.144, 0.066, 1.904], [2.481, 8.742, 5.587], [2.481, 3.799, 7.24]]}}, "run_times": ["melt and quench on the learned potential PET-MAD-S 1.6, 6 runs (99 atoms): 6,746 to 7,135 s each on 4 vCPUs (AMD EPYC).", "r²SCAN+rVV10 relaxation in VASP, 6 runs (99 atoms): 159 to 394 s each on 16 vCPUs (AMD EPYC, Intel Xeon).", "r²SCAN response to a field in VASP, 4 runs (99 atoms): 501 to 1,699 s each on 16 vCPUs (AMD EPYC, Intel Xeon).", "r²SCAN+rVV10 force constants in VASP, 4 runs (99 atoms): 382 to 448 s each on 16 vCPUs (AMD EPYC, Intel Xeon).", "r²SCAN+rVV10 elastic constants in VASP, 5 runs (99 atoms): 501 to 1,023 s each on 16 vCPUs (AMD EPYC, Intel Xeon).", "HSE06 levels in VASP, 4 runs (99 atoms): 103 to 158 s each on 16 vCPUs (AMD EPYC, Intel Xeon).", "r²SCAN optical spectrum in VASP, 4 runs (99 atoms): 340 to 656 s each on 16 vCPUs (AMD EPYC).", "r²SCAN+rVV10 elastic constants in VASP, with no result: 601 s on 16 vCPUs (AMD EPYC)."]}